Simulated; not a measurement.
{"formula": "C20H20N4O6S2", "space_group": "P-1", "property": "orbital make-up of the electronic states", "method": {"name": "r²SCAN+rVV10, with Löwdin's projections of the states", "program": "our DFT code", "known_error": "In our tests on 61 crystals, our DFT code and VASP agreed within 0.05 eV on a centre and 1 point on a share nine times in ten, but another choice of orbitals often changes a share by 10 to 60% of itself, and typically moves a centre by 0.1 eV, or by 0.3 for an early metal's d and 0.7 for a metal's p."}, "notes": ["Our DFT code projects the states on free atoms' orbitals, made orthogonal by Löwdin's method, and our own script averages over energy, so counts and shares are approximate.", "A shell's centre is the mean energy of the middle 80% of its filled states, over all its element's atoms, and its marks are the means around their 10% and 90% points. Its count includes its share of the bonds, so a formally empty shell has one too.", "Energies are from the valence-band top, and states are counted down to −12 eV. A shell may have gaps between its marks, so its centre is a mean and needn't be a level. Weight in a distant band can pull a mark far out, and the centre too.", "The shares of the highest filled and the lowest empty state are means over any states that are degenerate with them. Those within 0.3 eV can differ, since a flatter band nearby can outweigh that state.", "The rest of the states lies in shells that aren't named, such as most elements' outer s, or in no orbital, as between the atoms.", "The remaining notes are on the crystal's structure and ground state.", "In a crystal of molecules, the gap in r²SCAN+rVV10 was typically 35 to 45% narrower than by G₀W₀ in our tests."], "caution": "Some of these results are doubtful; see the notes after them.", "structure": {"cell": {"a": 6.905, "b": 8.064, "c": 9.382, "alpha": 111.83, "beta": 93, "gamma": 97.71}, "sites": [["C", "2i", 0.036, 0.2293, 0.0672], ["C", "2i", 0.0634, 0.496, 0.9412], ["C", "2i", 0.0748, 0.6352, 0.882], ["C", "2i", 0.1607, 0.223, 0.9524], ["C", "2i", 0.1727, 0.3525, 0.89], ["C", "2i", 0.235, 0.0429, 0.4611], ["C", "2i", 0.2885, 0.0893, 0.3413], ["C", "2i", 0.3176, 0.7477, 0.3429], ["C", "2i", 0.3595, 0.9595, 0.2171], ["C", "2i", 0.3745, 0.7917, 0.2171], ["H", "2i", 0.0247, 0.1269, 0.1162], ["H", "2i", 0.1809, 0.1344, 0.5619], ["H", "2i", 0.2196, 0.848, 0.5564], ["H", "2i", 0.2455, 0.1139, 0.9121], ["H", "2i", 0.2675, 0.347, 0.8008], ["H", "2i", 0.2772, 0.2228, 0.3445], ["H", "2i", 0.2779, 0.5594, 0.4423], ["H", "2i", 0.3981, 0.498, 0.2753], ["H", "2i", 0.4036, 0.9933, 0.1207], ["H", "2i", 0.4255, 0.6903, 0.1206], ["O", "2i", 0.1986, 0.4808, 0.6102], ["O", "2i", 0.2199, 0.8094, 0.7204], ["O", "2i", 0.4392, 0.6654, 0.8315], ["N", "2i", 0.2493, 0.8765, 0.4599], ["N", "2i", 0.3279, 0.589, 0.3529], ["S", "2i", 0.2457, 0.6466, 0.7494]], "relaxed_in": "r²SCAN+rVV10", "starting_structure": "a measured one from the Crystallography Open Database"}, "values": {"filled_shells": {"C 2p": {"electrons_per_atom": 2.8, "centre_eV": -4.96, "lower_mark_eV": -9.9, "upper_mark_eV": -1.1}, "H 1s": {"electrons_per_atom": 0.6, "centre_eV": -6.43, "lower_mark_eV": -10.5, "upper_mark_eV": -3.5}, "O 2p": {"electrons_per_atom": 4.9, "centre_eV": -3.04, "lower_mark_eV": -6.7, "upper_mark_eV": -0.9}, "N 2p": {"electrons_per_atom": 3.9, "centre_eV": -6.05, "lower_mark_eV": -10.6, "upper_mark_eV": -0.9}, "S 3p": {"electrons_per_atom": 1.5, "centre_eV": -6.71, "lower_mark_eV": -10.6, "upper_mark_eV": -4.5}}, "shares_within_0.3_eV_of_the_valence_band_top_percent": {"C 2p": 66, "N 2p": 28, "O 2p": 5, "the rest": 1}, "shares_within_0.3_eV_of_the_conduction_band_bottom_percent": {"C 2p": 83, "N 2p": 10, "O 2p": 2, "H 1s": 1, "the rest": 5}, "shares_of_the_highest_filled_state_percent": {"C 2p": 70, "N 2p": 21, "O 2p": 8, "the rest": 1}, "shares_of_the_lowest_empty_state_percent": {"C 2p": 83, "N 2p": 9, "O 2p": 2, "S 3p": 1, "H 1s": 1, "the rest": 5}}, "ground_state": {"method": "r²SCAN+rVV10", "program": "our DFT code", "energy_above_hull_meV_per_atom": 185, "magnetic_order": "none"}, "notes_on_the_results": {"notes": ["What a shell has below the lowest energy that is counted, as in the 2s bands of N, O and F, is left out, so its count can be short. That limit may run through a band here, so the marks and centres of H 1s, N 2p and S 3p may depend on it.", "The remaining notes are on the crystal's structure and ground state.", "Its volume ends 8% smaller than in the measured structure from which it began. The calculation leaves out thermal and zero-point expansion."]}, "run_times": {"this_property": ["Our DFT code, r²SCAN+rVV10 single point with density of states (52 atoms, 48 k-points, 448-point k-mesh for the density of states): 2.8 min on 16 vCPUs (Intel Xeon)."]}}